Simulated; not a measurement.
{"formula": "Fe3Ni6Ga", "space_group": "P2_1/m", "property": "magnetic ground state among collinear orders", "method": {"name": "r²SCAN", "program": "dft", "known_error": "On metals of V to Ni other than oxides and halides in our tests, it told rightly whether a magnet has a net moment or is an antiferromagnet in 82 of 96, made strong magnets' net moments 14% too large on average, and gave moments to 13 of 22 that have no magnetic order. Its competing phases and elements may have used any of our builds. Put on one zero, their energies agreed within 0.13 meV per atom in nine of ten, but about one magnetic run in fifty ended in another state."}, "notes": ["The moments are spins alone, and a site's is that within a sphere whose radius is about 0.4 of its atom's shortest bond.", "A label such as Fe1 counts that element's sites, in the structure's order.", "Moments that are too large can reverse the polarisation's sign, as they do in iron.", "r²SCAN puts the magnetic metals Cr, Fe and Co too low in energy beside many of their compounds, so one that has been made can seem unstable, most of all where that element is among its competing phases.", "In our tests r²SCAN made most magnetic metals' net moments too large, a few by over half. A weak moment can be several times too large, and even a large one may not be real."], "caution": "Some of these results are doubtful; see the notes after them.", "values": {"magnetic_order": "ferromagnetic", "kind_of_order_is_decided_in_this_method": true, "net_moment_μB_per_formula_unit": 12.17, "magnetisation_T": 1.27, "site_moments_μB": {"Fe1": 3.0, "Fe2": 3.09, "Fe3": 2.99, "Ni1": 0.7, "Ni2": 0.5, "Ni3": 0.65, "Ni4": 0.65, "Ni5": 0.53, "Ni6": 0.79}, "spin_polarisation_at_fermi_level_percent": -48, "list_of_orders": [{"order": "parallel spins", "energy_meV_per_magnetic_atom": 0}, {"order": "spins opposed in none of the Fe1–Fe3 pairs at 2.50 Å, none of the Fe1–Fe1 pairs at 2.54 Å, none of the Fe2–Fe3 pairs at 3.52 Å and all of the Fe2–Fe2 pairs at 4.33 Å", "energy_meV_per_magnetic_atom": 15.3}, {"order": "spins opposed in none of the Fe1–Fe3 pairs at 2.50 Å, none of the Fe1–Fe1 pairs at 2.54 Å, half of the Fe2–Fe3 pairs at 3.52 Å and half of the Fe2–Fe2 pairs at 4.33 Å", "energy_meV_per_magnetic_atom": 30}, {"order": "spins opposed in all of the Fe1–Fe3 pairs at 2.50 Å, none of the Fe1–Fe1 pairs at 2.54 Å, none of the Fe2–Fe3 pairs at 3.52 Å and none of the Fe2–Fe2 pairs at 4.33 Å", "energy_meV_per_magnetic_atom": 82}]}, "structure": {"cell": {"a": 7.857, "b": 3.57, "c": 7.989, "beta": 91.13}, "sites": [["Fe", "2e", 0.0545, 0.25, 0.401], ["Fe", "2e", 0.2491, 0.25, -0.0002], ["Fe", "2e", 0.8481, 0.25, 0.7943], ["Ni", "2e", 0.1446, 0.25, 0.7032], ["Ni", "2e", 0.3566, 0.25, 0.3016], ["Ni", "2e", 0.5507, 0.25, 0.9028], ["Ni", "2e", 0.6571, 0.25, 0.1884], ["Ni", "2e", 0.747, 0.25, 0.4936], ["Ni", "2e", 0.9513, 0.25, 0.0997], ["Ga", "2e", 0.4421, 0.25, 0.6152]], "relaxed_in": "r²SCAN", "starting_structure": "a calculated one from the Alexandria database"}, "ground_state": {"method": "r²SCAN", "program": "dft", "energy_above_hull_meV_per_atom": 27}, "notes_on_the_results": {"notes": ["By their coarse meshes of k-points, the list's energies can be several meV off.", "The polarisation is averaged over about 0.1 eV, and is negative since it favours the minority spin.", "This is the lowest state found from 37 collinear starts. The list's distances and energies, per Fe or Ni atom, are from rougher runs with fewer k-points, on the structure relaxed from parallel spins. With the two compared states relaxed and with the full k-points, the best other state lies 14.9 meV per Fe or Ni atom higher. The list leaves out further states, from +34 up."]}}